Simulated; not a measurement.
{"formula": "GaCr3Te6", "space_group": "P3m1", "property": "relaxed structure and formation energy", "method": {"name": "r²SCAN+rVV10", "program": "dft"}, "notes": ["A learned potential took the relaxation's first steps, and DFT finished it. No distortion of lower symmetry was looked for, except any that an order of spins or orbitals brings, so the crystal may be unstable against one.", "The values with spin–orbit coupling rest on a further run, with no atom moved and the spins started along c. All the others leave it out.", "The hull is built from a list of measured and predicted phases of these elements, in the same method. Most of those were relaxed by a learned potential and then loosely by DFT, which in a few left the potential's cell as it was.", "In our tests the cohesive energies of 22 transition metals missed by 0.4 eV per atom on average, and a compound carries its elements' errors in proportion.", "The states at the Fermi level are averaged over about 0.1 eV.", "A label such as Ga1 counts that element's sites, in the structure's order.", "Our list of phases has no other structure of this formula, so none was compared.", "r²SCAN+rVV10 can give a metal moments that are too large, or that the real one lacks, and can choose the wrong order."], "caution": "Some of these results are doubtful; see the notes after them.", "values": {"formation_energy_eV_per_atom": -0.421, "energy_above_hull_meV_per_atom": 16, "cohesive_energy_eV_per_atom": 3.35, "band_gap_eV": 0.0, "states_at_fermi_level_per_eV_per_atom": 0.24, "unenhanced_sommerfeld_coefficient_mJ_per_K2_per_mol_of_atoms": 0.56, "density_g_per_cm3": 6.04, "volume_Å3_per_atom": 27.26, "magnetic_order": "ferromagnetic", "kind_of_order_is_decided_in_this_method": false, "net_moment_μB_per_formula_unit": 8.93, "formation_energy_with_spin_orbit_eV_per_atom": -0.418, "band_gap_with_spin_orbit_eV": 0.0, "states_at_fermi_level_with_spin_orbit_per_eV_per_atom": 0.2, "dimensions_of_bonding": 3, "is_polar": true, "nearest_neighbours_Å": {"Ga–Te": 2.62, "Cr–Te": 2.68}, "neighbours": {"Ga1, Ga2 and Ga3": "4 Te at 2.62 to 2.67 Å [GaTe₄ tetrahedron]", "Ga4": "4 Te (3 at 2.63 and 1 at 2.66 Å) [GaTe₄ tetrahedron]", "Cr1, Cr2, Cr3, Cr4, Cr5 and Cr6": "6 Te at 2.68 to 2.80 Å [CrTe₆ octahedron, angles 81 to 96°]", "Te1, Te2, Te3, Te6, Te8, Te10, Te11 and Te12": "1 Ga at 2.62 to 2.67 Å and 3 Cr at 2.71 to 2.80 Å", "Te4, Te5, Te7 and Te9": "3 Cr at 2.68 to 2.71 Å"}, "shortest_distances_of_other_pairs_Å": {"Cr–Cr": 3.75}, "lowest_mixture_of_other_formulas": [{"formula": "Cr2Te3", "space_group": "P-31c", "share_of_atoms": 0.5, "formation_energy_eV_per_atom": -0.454, "structure_is_from": "the Materials Project"}, {"formula": "GaCrTe3", "space_group": "Pnma", "share_of_atoms": 0.5, "formation_energy_eV_per_atom": -0.42, "structure_is_by_analogy": true}], "energy_above_that_mixture_meV_per_atom": 16}, "structure": {"cell": {"a": 8.022, "c": 19.566}, "sites": [["Ga", "1a", 0, 0, 0], ["Ga", "1a", 0, 0, 0.2545], ["Ga", "1b", "1/3", "2/3", 0.3366], ["Ga", "1c", "2/3", "1/3", 0.6732], ["Cr", "1a", 0, 0, 0.6219], ["Cr", "1b", "1/3", "2/3", 0.9508], ["Cr", "1c", "2/3", "1/3", 0.2967], ["Cr", "3d", 0.1753, 0.8247, 0.7952], ["Cr", "3d", 0.5025, 0.4975, 0.1252], ["Cr", "3d", 0.8375, 0.1625, 0.4668], ["Te", "1a", 0, 0, 0.3905], ["Te", "1a", 0, 0, 0.8658], ["Te", "1b", "1/3", "2/3", 0.2003], ["Te", "1b", "1/3", "2/3", 0.7153], ["Te", "1c", "2/3", "1/3", 0.0504], ["Te", "1c", "2/3", "1/3", 0.5373], ["Te", "3d", 0.1593, 0.8407, 0.5437], ["Te", "3d", 0.1805, 0.8195, 0.0444], ["Te", "3d", 0.493, 0.507, 0.8741], ["Te", "3d", 0.5126, 0.4874, 0.3838], ["Te", "3d", 0.8198, 0.1802, 0.2075], ["Te", "3d", 0.847, 0.153, 0.7144]], "relaxed_in": "r²SCAN+rVV10", "before_relaxation": {"source": "a guess, made by putting other elements into another crystal's structure, and relaxing or resizing it with learned potentials", "space_group": "P3m1", "cell": {"a": 8.065, "c": 19.749}, "sites": [["Ga", "1a", 0, 0, 0], ["Ga", "1a", 0, 0, 0.2545], ["Ga", "1b", "1/3", "2/3", 0.3362], ["Ga", "1c", "2/3", "1/3", 0.673], ["Cr", "1a", 0, 0, 0.6226], ["Cr", "1b", "1/3", "2/3", 0.9507], ["Cr", "1c", "2/3", "1/3", 0.2967], ["Cr", "3d", 0.175, 0.825, 0.7956], ["Cr", "3d", 0.5019, 0.4981, 0.126], ["Cr", "3d", 0.838, 0.162, 0.4656], ["Te", "1a", 0, 0, 0.3888], ["Te", "1a", 0, 0, 0.867], ["Te", "1b", "1/3", "2/3", 0.201], ["Te", "1b", "1/3", "2/3", 0.7173], ["Te", "1c", "2/3", "1/3", 0.0527], ["Te", "1c", "2/3", "1/3", 0.5366], ["Te", "3d", 0.157, 0.843, 0.5429], ["Te", "3d", 0.1803, 0.8197, 0.0445], ["Te", "3d", 0.4917, 0.5083, 0.8739], ["Te", "3d", 0.512, 0.488, 0.3833], ["Te", "3d", 0.8205, 0.1795, 0.208], ["Te", "3d", 0.8464, 0.1536, 0.7146]]}}, "notes_on_the_results": {"notes": ["Through its 4 Te, each Ga shares corners with 12 Cr. Through its 6 Te, each Cr shares edges with 6 Cr, and corners with 3 to 6 Ga.", "The formation energy is relative to α-Ga, antiferromagnetic bcc Cr and trigonal Te.", "The relaxed crystal is itself among the listed phases, one built by analogy with a form of GaCr₃S₆.", "The magnetic order is undecided, since the lowest states are too close to rank with confidence."], "on_the_method": {"known_error": "On compounds with a large volume per atom in our tests, it missed measured formation enthalpies by 0.06 eV per atom and volumes by 1.7% on average. Its competing phases and elements may have used any of our builds. Put on one zero, their energies agreed within 0.13 meV per atom in nine of ten, but about one magnetic run in fifty ended in another state."}}, "run_times": {"relaxation_and_ground_state": ["The learned potential PET-OMat, first guess at the structure, which DFT may not use (40 atoms): 8 s on 4 vCPUs (AMD EPYC).", "r²SCAN+rVV10 single point, 62 runs (spin-polarised): from 19 s (40 atoms, 9 k-points) to 5.7 min (80 atoms, 36 k-points, light settings) on 16 vCPUs, summing to 1.7 h.", "r²SCAN+rVV10 relaxation (40 atoms, 50 k-points, spin-polarised, 5 steps): 4.3 min on 16 vCPUs (Intel Xeon).", "r²SCAN+rVV10 single point with band energies (40 atoms, 144 k-points, bands at 51 k-points, spin-polarised): 4.5 min on 16 vCPUs (Intel Xeon).", "r²SCAN+rVV10 single point with density of states (40 atoms, 36 k-points, 288-point k-mesh for the density of states, spin-polarised): 67 s on 16 vCPUs (AMD EPYC).", "r²SCAN+rVV10+SOC single point with density of states (40 atoms, 36 k-points, 288-point k-mesh for the density of states): 13 min on 16 vCPUs (Intel Xeon).", "Together these used 33 vCPU-hours."]}}